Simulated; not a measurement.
{"formula": "K2Mg(CO3)2", "space_group": "R-3m", "property": "the elastic constants, and the bulk, shear and Young's moduli, in a hybrid", "method": {"name": "small strains in a hybrid, starting from the crystal as relaxed in HSEsol", "program": "dft", "run_in": "HSEsol", "as_run": ["The DFT code strained the relaxed crystal in HSEsol. Its stresses are corrected for a coarse k-mesh by runs of r²SCAN."], "by_quantity": ["bulk modulus: HSEsol, Hill's mean"], "in_general": "The crystal is strained slightly along each independent direction, in the hybrid that relaxed it and its own magnetic order. Each cell's atoms are relaxed on a coarse k-mesh, and r²SCAN's change of stress on a fine one corrects for that, except in a magnetic or correlated insulator, or where a strain nearly closes r²SCAN's gap. The moduli are Hill's means at 0 K. The DFT code relaxes the crystal and each strained cell's atoms, and gives the stresses. Our own scripts combine them and fit the constants."}, "notes": ["The DFT code strained the relaxed crystal in HSEsol. Its stresses are corrected for a coarse k-mesh by runs of r²SCAN."], "caution": "Some of these results are doubtful; see the notes after them.", "values": {"bulk_modulus_in_GPa": 62, "shear_modulus_in_GPa": 29, "Young's_modulus_in_GPa": 76}, "structure": {"cell": {"a": 5.112, "c": 17.18}, "sites": [["K", "6c", 0, 0, 0.2104], ["Mg", "3a", 0, 0, 0], ["C", "6c", 0, 0, 0.4041], ["O", "18h", 0.1444, 0.8556, 0.5947]], "relaxed_in": "HSEsol", "starting_structure": "a calculated one from the Materials Project"}, "notes_on_the_results": {"notes": ["Elastic constants in GPa (atoms relaxed under strains of about 1%, x along a and y in the plane of a and b): C₁₁ = 179, C₁₂ = 55.4, C₁₃ = 29.2, C₃₃ = 61.3, C₄₄ = 11.7, C₁₄ = −0.4.", "A polycrystal, by Hill's mean: bulk modulus 62.3 GPa, shear modulus 29.1 GPa, Young's modulus 75.6 GPa, Poisson's ratio 0.30. The crystal is so anisotropic that the mean is only a rough guide, since Reuss's and Voigt's bounds put the bulk modulus between 52.7 and 71.8 GPa and the shear modulus between 21.0 and 37.3 GPa.", "Held at HSEsol's lattice and not its own, and with its atoms relaxed, r²SCAN gives a bulk modulus of 71.1 GPa and a shear modulus of 26.5 GPa."]}, "run_times": {"this_calculation": ["r²SCAN relaxation in a fixed cell for the elastic constants (11 atoms, 196 k-points, 6 steps): 13 s on 4 vCPUs (AMD EPYC).", "r²SCAN relaxation in a fixed cell for the elastic constants, 4 runs (11 atoms, 196 k-points, 6 steps): 10 to 18 s each on 16 vCPUs, summing to 54 s.", "HSEsol relaxation in a fixed cell for the elastic constants, 4 runs (11 atoms, 25 k-points): from 54 s (7 steps) to 4.0 min (9 steps) on 16 vCPUs, summing to 7.2 min.", "r²SCAN single point for the elastic constants, 8 runs (11 atoms): from 12 s (25 k-points) to 19 s (196 k-points) on 4 vCPUs (AMD EPYC), summing to 2.0 min.", "Together these used 2.3 vCPU-hours."]}}